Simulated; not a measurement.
{"material": "amorphous N₃₈Si₃₆B₂₆ at 2.853 g/cm³", "family": "covalent amorphous films", "design": {"base": "B", "second": "Si", "second_percent": 36, "third": "N", "third_percent": 38, "fourth": null, "fourth_percent": 0, "packing": 100}, "nominal_atomic_percent": {"B": 26.0, "N": 38.0, "Si": 36.0}, "method": "One cell of this glass, which learned potentials quenched from the melt and DFT then relaxed. One cell's values scatter about the glass's. Springs hindered gas molecules from forming while it was hot, and where there is Si they also hinder any O from bonding to C or H. The density is an input. So fast a quench leaves far more dangling bonds than a real film has, and the composition may really crystallise or unmix. VASP then calculated the cells in r²SCAN+rVV10 at one k-point, without spin. A cell counts as relaxed if no force is over 0.15 eV/Å. A learned potential proposes how the ions follow a strain or a field, and directions in which it slides are pinned. That can leave one cell's modulus a fifth too high. The moduli are Voigt's averages, an upper bound. Neighbours are counted within 0.4 Å of the sum of their covalent radii but not across four-membered rings, and their means are over the atoms other than hydrogen. The mean bond length averages each kind of bond's median, and leaves out bonds to hydrogen. The formation energy is from the elements' crystals and molecules, whose runs had their own cutoff and k-meshes, with no correction. The electrons' responses are plain r²SCAN's. The spectrum is of independent electrons on a finer mesh, with the empty bands raised by HSE06's shift. The index is at 633 nm, from ε∞ in a finite field, with that spectrum's dispersion. A defect's absorption can pull a cell's index below √ε∞.", "check_against_measurements": {"summary": "Against measurements on deposited films, at their measured densities, this method's mean error, and its root-mean-square error in a change, were: Young's modulus 15% high and 31% (9 cases, and 4 with no value); index 31% high and 76% (10 cases, and 7 with no value); dielectric constant κ 4% low and 23% (13 cases, and 1 with no value). Over amorphous materials of all sorts, they were 1% high and 2% for 50 bond lengths, and 1% high and 13% for 53 coordination numbers. The index did no better than predicting no change. No formation energy or thermal conductivity was compared.", "properties": {"Young's modulus": {"bar": "missed, with an error in a change of 31%, against a bar of 22% and 143% for predicting no change", "least_change_taken_as_resolved": "37%"}, "dielectric constant κ": {"bar": "missed, with an error in a change of 23%, against a bar of 15% and 40% for predicting no change", "least_change_taken_as_resolved": "27%"}, "mean bond length": {"bar": "missed, with an error in a change of 2.7% among films, against a bar of 2% and 22% for predicting no change", "least_change_taken_as_resolved": "4%"}, "mean coordination number": {"bar": "missed, with an error in a change of 13% (15% among films), against a bar of 10% and 69% for predicting no change", "least_change_taken_as_resolved": "17%"}}, "failed": {"refractive index": "an error in a change of 76%, against a bar of 3.5% and 18% for predicting no change"}}, "atoms_in_the_cell": {"B": 26, "N": 38, "Si": 36}, "density_g_per_cm3": 2.853, "youngs_modulus_gpa": 249.521, "mean_coordination": 3.6, "mean_bond_length_angstrom": 1.782, "formation_energy_ev_per_atom": -0.557, "pressure_gpa": 7.283, "bulk_modulus_gpa": 173.973, "shear_modulus_gpa": 98.941, "failures": [], "structure_from_the_learned_potential": {"cubic_cell_side_angstrom": 10.202, "positions_angstrom": {"B": [[0.01, 8.227, 1.123], [8.893, 10.124, 2.297], [9.553, 3.097, 8.099], [8.015, 3.638, 8.137], [3.553, 9.885, 3.109], [7.101, 0.129, 8.132], [8.817, 6.292, 5.912], [4.206, 3.472, 6.923], [6.829, 0.5, 1.061], [5.607, 9.333, 4.369], [0.648, 9.069, 9.148], [1.108, 1.175, 8.124], [2.555, 8.161, 1.671], [6.995, 6.501, 9.563], [6.757, 2.979, 4.876], [10.053, 1.79, 3.629], [9.335, 0.769, 9.51], [1.158, 10.111, 2.448], [2.279, 1.454, 4.039], [2.673, 1.558, 6.474], [5.915, 5.464, 7.523], [4.605, 6.644, 8.849], [0.357, 4.324, 1.815], [9.583, 6.543, 9.56], [4.876, 7.864, 2.545], [4.916, 1.465, 4.184]], "N": [[3.879, 2.064, 7.062], [0.42, 0.24, 9.088], [3.597, 0.971, 3.736], [5.309, 2.819, 4.406], [6.75, 7.648, 0.179], [6.227, 7.253, 2.713], [8.214, 0.04, 8.987], [4.29, 9.427, 7.158], [5.105, 5.655, 4.642], [1.898, 8.473, 8.715], [6.602, 8.848, 8.089], [5.884, 5.673, 9.1], [2.425, 9.413, 2.36], [5.975, 0.499, 4.441], [10.156, 9.534, 1.9], [3.347, 4.403, 6.244], [0.631, 6.006, 8.972], [8.006, 6.121, 4.516], [8.989, 7.271, 1.943], [1.12, 1.103, 3.261], [8.771, 1.282, 2.926], [4.892, 6.631, 7.228], [7.598, 9.667, 1.722], [3.867, 7.486, 1.624], [2.087, 2.184, 5.311], [0.871, 4.71, 4.809], [6.071, 8.222, 5.241], [2.014, 0.465, 7.154], [4.634, 8.992, 3.365], [5.464, 3.954, 7.434], [3.356, 6.143, 9.48], [9.756, 8.174, 9.815], [10.164, 1.988, 7.399], [6.417, 1.157, 7.408], [9.307, 1.864, 0.247], [1.42, 7.584, 0.996], [3.015, 4.023, 3.476], [8.218, 6.556, 8.786]], "Si": [[1.19, 6.375, 3.873], [7.903, 5.466, 7.384], [6.18, 3.799, 9.134], [8.378, 8.482, 8.646], [5.369, 8.44, 9.602], [6.359, 6.772, 4.34], [2.332, 3.813, 5.008], [1.874, 6.984, 9.555], [7.999, 2.088, 1.397], [0.535, 9.515, 5.4], [8.603, 9.19, 4.67], [9.709, 1.305, 5.833], [2.064, 7.371, 5.767], [0.908, 4.417, 8.325], [5.529, 8.282, 6.855], [10.008, 3.772, 3.651], [9.287, 5.642, 1.114], [7.391, 7.962, 1.688], [6.864, 2.788, 6.847], [2.605, 9.088, 7.288], [4.709, 4.223, 3.66], [3.751, 5.871, 0.948], [7.504, 4.303, 1.691], [4.325, 2.698, 0.125], [5.257, 4.31, 1.505], [2.211, 2.717, 9.258], [0.433, 2.971, 0.43], [2.132, 4.983, 2.268], [9.282, 8.149, 6.572], [5.065, 0.491, 0.047], [3.924, 6.004, 5.878], [7.874, 4.353, 4.018], [0.439, 5.603, 6.318], [4.796, 0.795, 7.845], [9.227, 7.21, 3.711], [7.619, 1.183, 4.541]]}}, "structure_relaxed_by_dft": {"cubic_cell_side_angstrom": 10.202, "positions_angstrom": {"B": [[0.002, 8.234, 1.13], [8.876, 10.079, 2.39], [9.538, 3.106, 8.115], [8.001, 3.656, 8.183], [3.556, 9.87, 3.104], [7.09, 0.159, 8.164], [8.836, 6.318, 5.943], [4.212, 3.467, 6.884], [6.9, 0.488, 0.979], [5.623, 9.328, 4.353], [0.655, 9.074, 9.16], [1.1, 1.174, 8.161], [2.549, 8.156, 1.659], [6.982, 6.504, 9.582], [6.744, 2.982, 4.892], [10.07, 1.804, 3.544], [9.343, 0.772, 9.521], [1.157, 10.1, 2.424], [2.265, 1.412, 4.057], [2.68, 1.553, 6.498], [5.919, 5.483, 7.498], [4.595, 6.62, 8.85], [0.334, 4.337, 1.826], [9.564, 6.559, 9.552], [4.87, 7.846, 2.548], [4.906, 1.445, 4.199]], "N": [[3.898, 2.064, 7.043], [0.409, 0.236, 9.087], [3.589, 0.944, 3.766], [5.271, 2.805, 4.453], [6.719, 7.647, 0.199], [6.223, 7.231, 2.726], [8.185, 0.057, 9.04], [4.297, 9.432, 7.128], [5.086, 5.652, 4.641], [1.918, 8.491, 8.756], [6.59, 8.859, 8.111], [5.869, 5.667, 9.124], [2.438, 9.42, 2.323], [5.996, 0.494, 4.404], [10.155, 9.54, 1.883], [3.323, 4.384, 6.234], [0.607, 6.018, 8.932], [8.017, 6.111, 4.535], [8.985, 7.255, 1.933], [1.116, 1.13, 3.211], [8.769, 1.326, 2.9], [4.873, 6.63, 7.233], [7.587, 9.67, 1.727], [3.863, 7.467, 1.619], [2.044, 2.144, 5.328], [0.861, 4.706, 4.808], [6.068, 8.224, 5.251], [2.066, 0.488, 7.246], [4.636, 8.974, 3.361], [5.452, 3.973, 7.4], [3.34, 6.132, 9.482], [9.752, 8.178, 9.805], [10.125, 1.974, 7.403], [6.432, 1.162, 7.394], [9.353, 1.884, 0.233], [1.409, 7.564, 1.004], [2.997, 4.004, 3.469], [8.2, 6.593, 8.787]], "Si": [[1.199, 6.386, 3.905], [7.885, 5.497, 7.399], [6.176, 3.818, 9.093], [8.358, 8.499, 8.647], [5.352, 8.421, 9.608], [6.357, 6.767, 4.359], [2.314, 3.778, 5.003], [1.857, 6.987, 9.558], [8.052, 2.091, 1.378], [0.639, 9.467, 5.271], [8.708, 9.241, 4.541], [9.831, 1.305, 5.825], [2.027, 7.351, 5.844], [0.907, 4.395, 8.385], [5.527, 8.281, 6.855], [9.988, 3.781, 3.657], [9.27, 5.646, 1.099], [7.379, 7.965, 1.701], [6.884, 2.803, 6.848], [2.61, 9.089, 7.303], [4.697, 4.205, 3.679], [3.734, 5.856, 0.949], [7.501, 4.307, 1.693], [4.345, 2.669, 0.143], [5.247, 4.306, 1.517], [2.241, 2.74, 9.272], [0.457, 3.024, 0.399], [2.11, 4.989, 2.286], [9.292, 8.226, 6.533], [5.095, 0.457, 0.018], [3.893, 5.99, 5.882], [7.853, 4.328, 4.028], [0.465, 5.591, 6.343], [4.804, 0.789, 7.814], [9.224, 7.202, 3.714], [7.632, 1.226, 4.504]]}}, "run_times": ["melt and quenches on learned NEPs in LAMMPS, and an anneal on PET-MAD-S 1.6, 6 runs (100 atoms): 4,914 to 6,397 s each on 4 vCPUs (AMD EPYC).", "r²SCAN+rVV10 relaxation in VASP, 5 runs (100 atoms): 388 to 566 s each on 16 vCPUs (AMD EPYC).", "r²SCAN response to a field in VASP, 3 runs (100 atoms): 1,248 to 1,553 s each on 16 vCPUs (AMD EPYC).", "r²SCAN+rVV10 force constants in VASP, 3 runs (100 atoms): 287 to 764 s each on 16 vCPUs (AMD EPYC, Intel Xeon).", "r²SCAN+rVV10 elastic constants in VASP, 5 runs (100 atoms): 495 to 955 s each on 16 vCPUs (AMD EPYC, Intel Xeon).", "HSE06 levels in VASP, 3 runs (100 atoms): 105 to 119 s each on 16 vCPUs (AMD EPYC).", "r²SCAN optical spectrum in VASP, 3 runs (100 atoms): 202 to 472 s each on 16 vCPUs (AMD EPYC, Intel Xeon)."]}